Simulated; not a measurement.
{"molecule": "PhNHMe", "what": "The cross section and rate for the ionisation of N-methylaniline by electrons, with its polarisability, in the gas", "formula": "C7H9N", "smiles": "CNc1ccccc1", "about": "Each species is calculated as one molecule in vacuum, in its lowest form found. Molecules are chosen to fill series, and some have never been made.", "series": ["The ions of the benzenes PhX, in the gas"], "method": {"structure": "The lowest form found of the neutral, a singlet, from starts that the learned potential OrbMol-v2 proposed. It was relaxed in ωB97X-D3(BJ), in PySCF.", "cross_section": "The binary-encounter-Bethe (BEB) model of Kim and Rudd (Phys. Rev. A 50, 3954), a formula with no fitted constant, on the binding and kinetic energies of Hartree–Fock orbitals from PySCF 2.15.1. Those are in def2-TZVP. The level with the largest share (97%) of the orbital that ωB97X-D3(BJ)'s ion lacks is moved to ωB97M-V's vertical ionisation energy, as is any that lies above that, and the others keep Hartree–Fock's energies, which are often too deep. The rates depend strongly on those levels, so they're rougher than the peak. It's the total over all the ions that a collision gives, but leaves out excitation followed by autoionisation. Orbitals of like energies are listed together.", "on_G₀W₀'s_levels": "The same sum, on ωB97X-D3(BJ)'s orbitals in that basis, with their binding energies from PySCF's G₀W₀ (density-fitted, by analytic continuation), and with no level moved. Each estimates a band of the photoelectron spectrum, without spin–orbit coupling, though beyond about 20 eV a real band often breaks up into satellites. Levels that DFT puts deeper than 40 eV only keep DFT's energies, and are marked so. A level's make-up is Löwdin's, in the free atoms' orbitals.", "dipole_and_polarisability": "ωB97M-V without its VV10 term, in PySCF, with all electrons in x2c-TZVPPall and diffuse functions. The polarisability is the electronic part alone, from the dipole in small static fields."}, "checks_against_measurements": ["On 13 measured peak cross sections of main-group molecules (etchants, CO2 and halides of Si, Ga, Ge and Sn), BEB on Hartree–Fock's levels is off by a mean of 1.54 Å² (20.6%), and it misses the limits that were set beforehand (20% in values, 50% in their differences, and 85% of those with the right sign). Its mean signed error is -9.8%, and its largest is 3.71 Å². Its differences between related molecules are 38% off, and 10 of the 11 that are clearly not zero have the right sign. On those 13, BEB on G₀W₀'s levels is off by 22.7%, and misses the limits too. On 7 more (alcohols, oxides of nitrogen and C2H2), which are too few to judge, the two are off by 12.5% and 20.6%, or 16.1% and 19.5% with a rough value for SiMe4.", "The rates, and the cross sections away from the peak, aren't checked.", "On 240 measured photoelectron bands up to 20 eV, of 50 small closed-shell molecules with no metal (matched in order), G₀W₀ is off by a mean of 0.24 eV (1.6%) and at most 1.0 eV, which passes the limit of 3% that was set beforehand. On 58 measured first bands of closed shells, many with heavy atoms, G₀W₀ is off by a mean of 0.15 eV (1.3%) and at most 0.5 eV, which passes the limit of 3% that was set beforehand. Radicals' aren't checked.", "On 16 measured polarisabilities (of hydrides, halides, three metallocenes and OsO4), ωB97M-V is off by a mean of 0.31 Å³ (3.6%), which passes the limit of 6% that was set beforehand, as do its trends. Its mean signed error is -2.2%, and its largest is 0.93 Å³. Its differences between related molecules are 11% off, and 23 of the 23 that are clearly not zero have the right sign."], "vertical_ionisation_energy_eV": {"ωB97M-V": 7.58, "PBE0-D3(BJ)": 7.47, "r²SCAN-D4": 7.4, "B2GP-PLYP-D3(BJ)": 7.65, "CCSD(T)": 7.67}, "Hartree–Fock_orbitals_[binding_eV,kinetic_eV,electrons]": [[7.8, 34.4, 2, "moved to the ionisation energy"], [9.1, 28.0, 2], [11.5, 34.8, 2], [13.1, 37.9, 2], [13.6, 35.0, 2], [13.8, 30.0, 2], [14.6, 31.6, 2], [15.7, 36.5, 4], [16.5, 31.0, 4], [17.4, 37.9, 2], [18.2, 33.6, 2], [19.3, 31.1, 2], [21.7, 40.3, 2], [22.4, 38.2, 2], [24.9, 39.5, 2], [27.3, 42.3, 4], [30.7, 40.5, 2], [33.7, 47.6, 2], [305.8, 435.9, 14], [423.5, 601.8, 2]], "BEB_cross_section_Å²": {"8 eV": 0.0993, "10 eV": 0.768, "12 eV": 1.62, "15 eV": 3.18, "20 eV": 6.6, "30 eV": 12.0, "50 eV": 16.7, "70 eV": 17.7, "100 eV": 17.3, "200 eV": 13.7, "500 eV": 8.04, "1000 eV": 4.88}, "its_peak": {"eV": 74, "Å²": 17.7}, "BEB_rate_coefficient_for_Maxwellian_electrons_m³_per_s": {"kT = 2 eV": {"value": 8.9e-16, "with_the_methods'_highest_and_lowest_ionisation_energies": [8.6e-16, 9.7e-16]}, "kT = 3 eV": {"value": 5.2e-15, "with_the_methods'_highest_and_lowest_ionisation_energies": [5.1e-15, 5.5e-15]}, "kT = 5 eV": {"value": 2.7e-14, "with_the_methods'_highest_and_lowest_ionisation_energies": [2.7e-14, 2.8e-14]}, "kT = 10 eV": {"value": 1.3e-13, "with_the_methods'_highest_and_lowest_ionisation_energies": [1.3e-13, 1.3e-13]}}, "on_G₀W₀'s_levels": {"G₀W₀_levels_[binding_eV,kinetic_eV,electrons,make-up]": [[7.7, 38.4, 2, "61% C 2p, 33% N 2p"], [9.0, 30.0, 2, "98% C 2p"], [10.6, 34.9, 2, "56% C 2p, 33% N 2p"], [12.0, 38.5, 2, "68% C 2p, 30% H 1s"], [12.5, 39.5, 2, "69% C 2p, 24% H 1s"], [12.7, 27.3, 2, "84% C 2p"], [13.7, 32.2, 2, "57% C 2p, 34% H 1s"], [14.2, 34.4, 2, "70% C 2p, 24% H 1s"], [14.2, 40.5, 2, "72% C 2p"], [15.0, 32.9, 2, "62% C 2p, 28% H 1s"], [15.2, 28.9, 2, "57% C 2p, 20% H 1s"], [15.8, 38.8, 2, "47% C 2p, 23% H 1s"], [16.6, 35.1, 2, "47% C 2p, 22% H 1s"], [17.5, 31.2, 2, "51% C 2p, 21% H 1s"], [19.1, 41.0, 2, "44% C 2p, 26% C 2s"], [19.7, 38.7, 2, "47% C 2p, 27% C 2s"], [22.0, 40.9, 2, "36% C 2s, 25% H 1s"], [23.4, 43.0, 4, "56% C 2s, 23% C 2p"], [25.9, 41.1, 2, "62% C 2s, 21% C 2p"], [28.8, 48.4, 2, "42% N 2s, 29% C 2s"], [279.7, 435.4, 14, "99% C 1s", "DFT's"], [392.4, 601.3, 2, "100% N 1s", "DFT's"]], "BEB_cross_section_Å²": {"8 eV": 0.0732, "10 eV": 0.695, "12 eV": 1.61, "15 eV": 3.64, "20 eV": 7.83, "30 eV": 14.0, "50 eV": 19.0, "70 eV": 20.0, "100 eV": 19.3, "200 eV": 15.2, "500 eV": 8.88, "1000 eV": 5.37}, "its_peak": {"eV": 72, "Å²": 20.0}, "BEB_rate_coefficient_for_Maxwellian_electrons_m³_per_s": {"kT = 2 eV": 9.1e-16, "kT = 3 eV": 5.6e-15, "kT = 5 eV": 3.1e-14, "kT = 10 eV": 1.5e-13}, "agreement": "Its first level, at 7.66 eV, is 1% above ωB97M-V's vertical ionisation energy. Its peak is 13% above that on Hartree–Fock's levels, and its rate at kT = 3 eV is 9% above theirs."}, "in_ωB97M-V": {"dipole_moment_D": 1.71, "mean_polarisability_Å³": 14.1}, "atoms_in_ωB97X-D3(BJ)_Å": "C 0.000 0.000 0.000; N 1.056 -0.859 -0.490; C 2.384 -0.634 -0.143; C 2.813 0.581 0.416; C 4.163 0.781 0.714; C 5.108 -0.215 0.475; C 4.682 -1.429 -0.075; C 3.343 -1.639 -0.381; H 0.077 1.006 -0.444; H 0.005 0.110 1.102; H -0.969 -0.420 -0.304; H 0.812 -1.831 -0.581; H 2.095 1.379 0.617; H 4.474 1.737 1.147; H 6.162 -0.051 0.712; H 5.407 -2.226 -0.269; H 3.022 -2.590 -0.818", "run_times": ["ωB97X-D3(BJ) relaxations of a neutral species, with its vibrations, and its single points in four functionals and with spin–orbit coupling, and its ions at that structure, its Hartree–Fock orbitals and its dipole in small fields, in PySCF (17 atoms): 432 s on 8 vCPUs (AMD EPYC).", "ωB97X-D3(BJ) single points of a neutral and its cation, with the neutral's Hartree–Fock orbitals and G0W0 levels, in PySCF (17 atoms): 62 s on 8 vCPUs (Intel Xeon)."]}